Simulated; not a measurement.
{"formula": "Lu2MoO6", "space_group": "I-42m", "property": "surface energy and band edges", "of": {"face": "(1 0 2)", "termination": "O (out of LuO2), with LuO (out of LuO2) at 0.97 Å and MoO2 at 1.38 Å beneath it as cut"}, "method": {"name": "r²SCAN on a slab, with HSE06 for the band edges that are marked so", "program": "dft", "known_error": "In our tests on ten faces, ionisation energies were on average 0.4 eV off in HSE06 and 0.8 in r²SCAN, and up to 1.1 and 1.7 too low (MgO), and seven faces' affinities 0.3 and 0.4 eV off on average, and up to 0.9 and 1.2; the surface energy is untested."}, "notes": ["The band edges are the crystal's own, and leave out the face's states in the gap.", "The cut isn't flat, but goes round some atoms.", "The cut breaks 11.7 Lu–O (2.23 to 2.24 Å) bonds per nm², for the two new faces together.", "The slab is bare and stoichiometric. A learned potential (PET-OMat) chose its cut and starting positions, from which r²SCAN relaxed it, with its middle held. A reconstruction may have been missed.", "The remaining notes are on the crystal's structure and ground state.", "In a wide-gap oxide of Ti, V, Nb, Ta, Mo or W, the gap in r²SCAN is typically 0 to 15% below the measured edge of absorption, by our tests."], "caution": "Some of these results are doubtful; see the notes after them.", "values": {"surface_energy_J_per_m2": 0.9, "ionisation_energy_eV": 7.01, "electron_affinity_eV": 3.35, "ionisation_energy_hse06_eV": 7.86, "electron_affinity_hse06_eV": 3.0, "gap_at_face_eV": 3.22, "filled_surface_states_above_valence_top_eV": 0.2, "empty_surface_states_below_conduction_bottom_eV": 0.24, "tensile_surface_stress_averaged_over_directions_N_per_m": 2.0, "outer_atoms_move_out_from_slab_middle_A": {"O": -0.33}}, "structure": {"cell": {"a": 4.007, "c": 15.108}, "sites": [["Lu", "4e", 0, 0, 0.3144], ["Mo", "2a", 0, 0, 0], ["O", "4d", 0, 0.5, 0.25], ["O", "8i", 0.2458, 0.2458, 0.0718]], "relaxed_in": "r²SCAN", "starting_structure": "a calculated one from the Alexandria database", "slab": {"atoms": 81, "thickness_A": 15.9, "surface_cell": {"a": 4.01, "b": 17.1, "gamma": 90.0}}}, "ground_state": {"method": "r²SCAN", "program": "dft", "energy_above_hull_meV_per_atom": 63, "magnetic_order": "none"}, "notes_on_the_results": {"notes": ["Relaxing moves O atoms by up to 1.0 Å, so the values are of a face that has rearranged, and may no longer end as it was cut.", "The surface stress isn't converged with thickness: a thinner slab gives 1.7 N/m.", "The remaining notes are on the crystal's structure and ground state.", "The crystal lies 63 meV per atom above another structure of this formula, one from the Materials Project in space group C2/c."]}, "run_times": {"this_property": ["The learned potential PET-OMat, first guess at the structure, which DFT may not use (9 atoms): 9 s on 4 vCPUs (AMD EPYC).", "The learned potential PET-OMat, screening and relaxations of candidate slabs, 3 runs (at most 128 atoms): from 2.0 min (1 face) to 11 min (12 faces) on 16 vCPUs (AMD EPYC), summing to 16 min.", "r²SCAN relaxation in a fixed cell, 6 runs (cell with vacuum): from 22 s (36 atoms, 8 k-points, 5 steps) to 57 s (81 atoms, 4 k-points, 8 steps) on 16 vCPUs (Intel Xeon), summing to 4.4 min.", "r²SCAN single point, 5 runs (cell with vacuum): from 29 s (45 atoms, 15 k-points) to 74 s (81 atoms, 10 k-points) on 16 vCPUs (Intel Xeon), summing to 3.9 min.", "r²SCAN single point, 7 runs: from 22 s (9 atoms, 105 k-points) to 59 s (27 atoms, 15 k-points, cell with vacuum) on 4 vCPUs (Intel Xeon), summing to 4.6 min.", "r²SCAN single point with band energies, 3 runs (cell with vacuum): from 85 s (45 atoms, 15 k-points, bands at 32 k-points) to 2.7 min (81 atoms, 10 k-points, bands at 21 k-points) on 16 vCPUs (Intel Xeon), summing to 5.8 min.", "r²SCAN single point with band energies (9 atoms, 75 k-points, bands at 1 k-point): 9 s on 4 vCPUs (Intel Xeon).", "HSE06 single point with band energies (9 atoms, 75 k-points, bands at 7 k-points): 23 s on 16 vCPUs (Intel Xeon).", "HSE06 single point, 3 runs (cell with vacuum): from 62 s (27 atoms, 9 k-points) to 93 s (36 atoms, 9 k-points) on 16 vCPUs, summing to 3.8 min.", "Together these used 9.4 vCPU-hours.", "These runs were for 3 cuts of its faces together."]}}